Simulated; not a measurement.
{"formula": "Zr10In3Sb3", "space_group": "P-62m", "property": "electric field gradients and quadrupole couplings", "method": {"name": "r²SCAN", "program": "dft", "known_error": "In our tests on 74 crystals, 83 quadrupole couplings of various elements lay typically 10% from the measured ones, and within 25% four times in five, though small ones can be far off."}, "notes": ["The gradients are for atoms at rest. Vzz is the tensor's principal value of largest size. A coupling is the size of eQVzz/h, for the isotope's tabulated quadrupole moment Q (Stone, IAEA, INDC(NDS)-0833, 2021). A site's number counts its element's sites in the structure's order.", "Spin–orbit coupling is left out, which can move the gradients at and beside In and Sb. In our tests it moved some heavy elements' by next to nothing, and Bi's in Bi₂Se₃ by over half."], "caution": "Some of these results are doubtful; see the notes after them.", "values": {"sites": {"Zr1": {"Vzz_1e21_V_per_m2": -8.09, "asymmetry": 0.25, "isotope": "91Zr", "quadrupole_coupling_size_MHz": 34.4, "highest_NQR_line_MHz": 10.2}, "Zr2": {"Vzz_1e21_V_per_m2": 4.36, "asymmetry": 0.25, "isotope": "91Zr", "quadrupole_coupling_size_MHz": 18.6, "highest_NQR_line_MHz": 5.5}, "Zr3": {"Vzz_1e21_V_per_m2": null}, "In": {"Vzz_1e21_V_per_m2": 10.3, "asymmetry": 0.72, "isotope": "115In", "quadrupole_coupling_size_MHz": 193, "highest_NQR_line_MHz": 30.7}, "Sb": {"Vzz_1e21_V_per_m2": -9.65, "asymmetry": 0.93, "Vzz_axis": "at right angles to c", "isotope": "121Sb", "quadrupole_coupling_size_MHz": 127, "highest_NQR_line_MHz": 33.9}}}, "structure": {"cell": {"a": 8.512, "c": 5.782}, "sites": [["Zr", "3f", 0.2483, 0, 0], ["Zr", "3g", 0.753, 0, 0.5], ["Zr", "4h", "1/3", "2/3", 0.2494], ["In", "3f", 0.6093, 0, 0], ["Sb", "3g", 0.3917, 0, 0.5]], "relaxed_in": "r²SCAN", "starting_structure": "a calculated one, made by putting other elements into a structure from the Materials Project or the Crystallography Open Database and relaxing it with the learned potential PET-OMat"}, "ground_state": {"method": "r²SCAN", "program": "dft", "energy_above_hull_meV_per_atom": 4, "magnetic_order": "none"}, "notes_on_the_results": {"notes": ["In 10²¹ V/m², Vzz comes out as +0.05 (asymmetry 0.00) at Zr3. That isn't given as a value, since it changes much with the k-points.", "By Löwdin's projections, Sb's p orbital along the axis of Vzz holds 1.26 electrons, and the two across it 1.20 each on average. These counts move charge from anions to cations, so they compare only between sites with like neighbours, and to about 0.03 electron. In our tests an imbalance of under 0.2 electron followed the gradient poorly.", "At Zr1, Zr2 and In, a coarser mesh of k-points may change the gradient by up to a quarter, or by 0.04 × 10²¹ V/m² where it is small.", "Where the asymmetry is near 1, Vzz's sign and axis say little."]}, "run_times": {"this_property": ["r²SCAN single point with electric field gradients (16 atoms, 704 k-points): 22 s on 16 vCPUs (AMD EPYC).", "r²SCAN single point with electric field gradients (16 atoms, 324 k-points): 46 s on 4 vCPUs (AMD EPYC).", "r²SCAN single point (16 atoms, 324 k-points): 87 s on 4 vCPUs (AMD EPYC).", "Together these used 15 vCPU-minutes."]}}